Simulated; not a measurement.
{"formula": "TiAgAl", "space_group": "Cmcm", "property": "relaxed structure and formation energy", "method": {"name": "r²SCAN", "program": "dft", "known_error": "On alloys and other crystals with few anions or none in our tests, it missed measured formation enthalpies by 0.05 eV per atom and volumes by 1.5% on average. Its competing phases and elements may have used any of our builds. Put on one zero, their energies agreed within 0.13 meV per atom in nine of ten, but about one magnetic run in fifty ended in another state."}, "notes": ["A learned potential took the relaxation's first steps, and DFT finished it. No distortion of lower symmetry was looked for, except any that an order of spins or orbitals brings, so the crystal may be unstable against one.", "The hull is built from a list of measured and predicted phases of these elements, in the same method. Most of those were relaxed by a learned potential and then loosely by DFT, which in a few left the potential's cell as it was.", "In our tests the cohesive energies of 22 transition metals missed by 0.4 eV per atom on average, and a compound carries its elements' errors in proportion.", "The states at the Fermi level are averaged over about 0.1 eV.", "The formation energy is relative to ω-Ti (lower in r²SCAN than its usual form), fcc Ag and fcc Al."], "values": {"formation_energy_eV_per_atom": -0.21, "energy_above_hull_meV_per_atom": 86, "cohesive_energy_eV_per_atom": 3.93, "band_gap_eV": 0.0, "states_at_fermi_level_per_eV_per_atom": 0.39, "unenhanced_sommerfeld_coefficient_mJ_per_K2_per_mol_of_atoms": 0.92, "density_g_per_cm3": 6.19, "volume_Å3_per_atom": 16.33, "magnetic_order": "none", "dimensions_of_bonding": 3, "is_polar": false, "nearest_neighbours_Å": {"Al–Al": 2.77, "Ti–Ti": 2.79, "Ag–Al": 2.8}, "neighbours": {"Ti": "2 Ti at 2.79 Å, 4 Ag (2 at 2.83 and 2 at 2.85 Å) and 6 Al (2 at 2.84 and 4 at 2.88 Å) [cuboctahedron]", "Ag": "4 Al (2 at 2.80 and 2 at 2.89 Å), 4 Ti (2 at 2.83 and 2 at 2.85 Å) and 4 Ag at 2.88 Å [cuboctahedron]", "Al": "2 Al at 2.77 Å, 4 Ag (2 at 2.80 and 2 at 2.89 Å) and 6 Ti (2 at 2.84 and 4 at 2.88 Å) [cuboctahedron]"}, "lowest_mixture_of_other_formulas": [{"formula": "TiAl", "space_group": "P4/mmm", "share_of_atoms": 0.667, "formation_energy_eV_per_atom": -0.444, "structure_is_from": "the Materials Project"}, {"formula": "Ag", "share_of_atoms": 0.333}], "energy_above_that_mixture_meV_per_atom": 86}, "structure": {"cell": {"a": 4.156, "b": 11.805, "c": 3.994}, "sites": [["Ti", "4c", 0, 0.0825, 0.25], ["Ag", "4c", 0, 0.748, 0.25], ["Al", "4c", 0, 0.4187, 0.25]], "relaxed_in": "r²SCAN", "before_relaxation": {"source": "a calculated one from the Alexandria database", "space_group": "Cmcm", "cell": {"a": 4.201, "b": 12.061, "c": 3.943}, "sites": [["Ti", "4c", 0, 0.0816, 0.25], ["Ag", "4c", 0, 0.745, 0.25], ["Al", "4c", 0, 0.4197, 0.25]]}}, "notes_on_the_results": {"notes": ["Another structure of this formula, one built by analogy with a form of TiAuAl, in space group P6_3/mmc, lies 37 meV per atom above the crystal.", "No lower state came from starting with parallel or opposed spins."]}, "run_times": {"relaxation_and_ground_state": ["The learned potential PET-MAD, first guess at the structure, which DFT may not use (6 atoms): 10 s on 4 vCPUs (AMD EPYC).", "r²SCAN single point, 9 runs: from 9 s (6 atoms, 120 k-points, spin-polarised) to 31 s (12 atoms, 168 k-points, spin-polarised, light settings) on 4 vCPUs (Intel Xeon), summing to 2.4 min.", "r²SCAN single point, 2 runs (12 atoms, 168 k-points, spin-polarised, light settings): 10 to 12 s each on 16 vCPUs (Intel Xeon).", "r²SCAN relaxation, 2 runs (6 atoms): 24 s (378 k-points, 8 steps) and 27 s (400 k-points, 6 steps) on 4 vCPUs (Intel Xeon).", "r²SCAN single point with band energies (6 atoms, 480 k-points, bands at 358 k-points): 6 s on 16 vCPUs (Intel Xeon).", "Together these used 21 vCPU-minutes."]}}